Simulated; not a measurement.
{"material": "perovskite KTaO₃ with 2 Na for K in 8 formula units, with its cations in a quasi-random order, stress-free", "wanted": "its permittivity, soft modes and gap, as a capacitor's dielectric", "series": ["perovskite KTaO₃ with n times 1 Na for K, with its cations in a quasi-random order, stress-free: the share changes"], "method": "Plane-wave PAW DFT in VASP 6.6.1 (a patched build, r10), at 0 K and without spin, in a neutral periodic cell, K₆Na₂Ta₈O₂₄. It has a cutoff of 600 eV, mostly the GW potentials, a correction for Pulay stress, and 8 k-points, moved a quarter of a step off Γ. Its cations' order is the one in that cell whose pair correlations are nearest to a random alloy's. The learned potential PET-MAD searched for distortions from 34 shaken starts, and PBEsol relaxed its lowest minimum. As the cell repeats, its added Na atoms form endless rows of sites under 4 Å apart. Each functional relaxed the atoms and the lattice itself, and went on downhill wherever a vibration at Γ was unstable, alone or with a strain, whose stiffness was taken from the learned potential. So only distortions with this cell's period were tried. Force constants are by central differences: along all 117 directions in PBEsol, and along the soft and polar ones (28 in r²SCAN+rVV10 and 28 in the LDA) in the others, with PBEsol's between the rest. Optical permittivities and Born charges are by perturbation theory, which VASP doesn't have for meta-GGAs. So each permittivity that is labelled r²SCAN+rVV10 has that functional's structure and forces, but PBEsol's optical part and Born charges on that structure. For fields of 1 MV/cm, the atoms are relaxed at fixed strain under the field's forces on their zero-field Born charges, with the symmetry that the field leaves. Gaps are on a finer mesh through Γ. A hybrid's is for the r²SCAN+rVV10 structure, as PBEsol's gap there plus the hybrid's change from it on a coarse mesh. The dielectric-dependent hybrid is PBE0 with its share of exact exchange set to 1 over PBEsol's mean optical permittivity there. In r²SCAN+rVV10 the force on an atom of Na has a numerical ripple as it crosses the real-space grid. That was measured by sliding the whole crystal rigidly, at one k-point, and taken off the force constants, though some of it remains in the structure and in the values in a field. ", "definitions": "Permittivities are relative and at fixed strain, for one domain with classical ions at 0 K, and have no part from moving walls, hopping defects or carriers. a, b and c are the conventional axes of the ideal perovskite structure, as this cell deforms them. Where it shears them, values along a, b and c are along the three perpendicular directions that lie nearest to them. A mean is a third of the trace. A numerical range is for every force constant being 0.1 eV/Å² stiffer or softer, and a permittivity is given as over a value where a direction that carries a dipole is too flat to resolve. The permittivity between two fields is the change in electric displacement over the change in field, each applied to the relaxed cell. An axis's soft mode is the lowest transverse vibration that gives at least a tenth of the ions' permittivity along it, or else the one that gives most. Where several give about a tenth, a slight change in the forces can change which that is. A negative frequency is an imaginary one. A polar distortion is one that allows a polarisation which the ions on their ideal sites wouldn't, and may be only a dopant's off-centring. Shifts are from the nearest ideal sites, less the anions' mean shift. Their polarisation has no part from the electrons, and includes that of the atoms that move around a dopant or vacancy, which isn't ferroelectricity. Space groups hold within 0.012 Å, and coordinations are Hoppe's effective ones. A cell's framework is the bonds of the cations on Ta's sites, up to 1.3 times each one's mean length. The cell counts as its phase while it keeps most of the ideal framework's bonds, gains few others, and keeps roughly its shape, so it may be tilted, distorted, or rebuilt around a dopant.", "known_errors": ["Against measurements, where the first method is judged by marks that were set beforehand. In these checks alone, a cell with any polar distortion counts as having a 1/ε of 0, since none of the measured crystals is ferroelectric.", "1/ε of titanates and KTaO₃ at room temperature, in r²SCAN+rVV10, PBEsol and the LDA: 5 values are off by a mean 46%, 61% and 32%, or with signs −43%, −61% and −12% (mark 20%). That misses. Scored again afterwards, with each polar cell's own permittivity: 5 values are off by a mean 36%, 42% and 32%, or with signs −33%, −41% and −12%.", "1/ε of rutile, titanates and BaZrO₃ under 50 K, in r²SCAN+rVV10, PBEsol and the LDA: 6 values are off by a mean 32%, 49% and 31%, or with signs −27%, −49% and −2.7% (mark 20%). That misses.", "1/ε between undoped oxides or their axes, in r²SCAN+rVV10, PBEsol and the LDA: 20 changes are off by 23%, 24% and 26% of their mean size (mark 50%); the sign is right in 20, 20 and 20 of 20 (mark 80%). That passes. Scored again afterwards, with each polar cell's own permittivity: 20 changes are off by 24%, 26% and 26% of their mean size; the sign is right in 20, 19 and 20 of 20.", "1/ε with doping or alloying, in rutile, perovskites and MgO, where Al in rutile has only a sign, in r²SCAN+rVV10, PBEsol and the LDA: 7 changes are off by 132%, 122% and 136% of their mean size (mark 50%); the sign is right in 8, 5 and 7 of 10 (mark 80%). That misses. Scored again afterwards, with each polar cell's own permittivity: 7 changes are off by 62%, 72% and 63% of their mean size; the sign is right in 8, 6 and 7 of 10.", "Whether a crystal, alloy or strained film is ferroelectric when cold, in r²SCAN+rVV10, PBEsol and the LDA: it's right in 17, 15 and 17 of 19 (mark 80%). That passes.", "SrTiO₃'s permittivity between ±1 MV/cm at room temperature, from a fit that is probably extrapolated, and which of two directions in rutile a field lowers more, in r²SCAN+rVV10, PBEsol and the LDA: 1 value is off by 39%, 54% and 17%, or with signs 39%, 54% and 17% (mark 30%); the sign is right in 1, 1 and 1 of 1 (mark 100%). That misses.", "Undoped oxides' soft modes at room temperature, in r²SCAN+rVV10, PBEsol and the LDA: 11 values are off by a mean 17%, 27% and 15%, or with signs −14%, −27% and −9% (mark 15%). That misses.", "Undoped oxides' lattice constants at room temperature, in r²SCAN+rVV10, PBEsol and the LDA: 12 values are off by a mean 0.2%, 0.3% and 1.2%, or with signs −0.2%, −0.3% and −1.2% (mark 0.5%). That passes.", "Undoped oxides' optical permittivity, which for the first method is PBEsol's on its structure, in r²SCAN+rVV10, PBEsol and the LDA: 7 values are off by a mean 15%, 16% and 15%, or with signs 15%, 16% and 15% (mark 10%). That misses.", "Undoped oxides' gaps, mostly optical ones, in HSE06, the dielectric-dependent hybrid, r²SCAN+rVV10, PBEsol and the LDA: 18 values are off by a mean 8%, 6%, 29%, 42% and 40%, or with signs −2.6%, 3.0%, −29%, −42% and −40% (mark 10%); 11 changes are off by 38%, 20%, 38%, 48% and 43% of their mean size (mark 50%); the sign is right in 10, 11, 10, 9 and 10 of 11 (mark 80%). That passes.", "A ferroelectric cell's permittivity is that of one frozen domain. So a dopant or strain that makes it more polar can lower it here, and yet raise it at room temperature, by bringing the Curie point nearer. No such permittivity has a check against measurements.", "A finer k-mesh moved a soft mode's force constant by up to 0.1 eV/Å² in rutile, anatase and SrTiO₃, which is about 3% of a permittivity of 100, and 30% of one of 1,000. Equivalent axes can differ by as much. Four cases were repeated whole on finer meshes, which moved their gaps by under 1%.", "In the first 63 repeats in Quantum ESPRESSO, with other potentials, PBEsol's 1/ε differed by a median 3%. Soft crystals differed more: KTaO₃'s permittivity was about 330 here and 2,500 there, and BaO's 109 and 75.", "A doped cell is one arrangement, and not an average over them. So the arrangement, and the cell's shape, can decide the sign of a change, and of a trend with the share.", "The learned potential slightly favours polar forms. Of the first 135 cells that were searched again from another seed, two ended lower, by 1 and 4 meV per formula unit. "], "doubts": ["Some of these results are doubtful; see the notes after them."], "static_permittivity_along_a_b_c": {"r²SCAN+rVV10": [254, 254, 292], "PBEsol": [371, 371, 453], "LDA": [244, 244, 321]}, "optical_permittivity_along_a_b_c": {"PBEsol on the r²SCAN+rVV10 structure": [5.39, 5.39, 5.39], "PBEsol": [5.4, 5.4, 5.4], "LDA": [5.41, 5.41, 5.41]}, "along c (the most polarisable axis in PBEsol)": {"static_permittivity's_numerical_range": {"r²SCAN+rVV10": [247, 368], "PBEsol": [357, 650], "LDA": [248, 500]}}, "its_share_of_the_ions'_permittivity": {"r²SCAN+rVV10": [0.88, 0.88, 0.81], "PBEsol": [0.92, 0.92, 0.9], "LDA": [0.79, 0.79, 0.78]}, "the_cell's_lowest_and_highest_optical_vibration_per_cm": {"PBEsol": [53, 934]}, "gap_eV": {"r²SCAN+rVV10": 2.66, "PBEsol": 2.16, "LDA": 2.14, "HSE06": 3.63, "dielectric-dependent hybrid": 3.82}, "dielectric-dependent_hybrid's_share_of_exact_exchange": 0.185, "space_group": {"r²SCAN+rVV10": "P4/mmm", "PBEsol": "P4/mmm", "LDA": "P4/mmm"}, "a_b_c_A": {"r²SCAN+rVV10": [3.971, 3.971, 3.971], "PBEsol": [3.977, 3.977, 3.977], "LDA": [3.948, 3.948, 3.948]}, "angles_deg": {"r²SCAN+rVV10": [90.0, 90.0, 90.0], "PBEsol": [90.0, 90.0, 90.0], "LDA": [90.0, 90.0, 90.0]}, "volume_per_formula_unit_A3": {"r²SCAN+rVV10": 62.61, "PBEsol": 62.89, "LDA": 61.55}, "mean_polar_shift_of_Ta_along_a_b_c_A": {"r²SCAN+rVV10": [0.0, 0.0, 0.0], "PBEsol": [0.0, 0.0, 0.0], "LDA": [0.0, 0.0, 0.0]}, "mean_angle_at_the_anions_that_join_octahedra_deg": {"r²SCAN+rVV10": 179.3, "PBEsol": 179.4, "LDA": 179.5}, "what_explains_them_in_r²SCAN+rVV10": {"by_element": {"Na": {"mean_bond_A": 2.786, "shortest_bond_A": 2.779, "coordination": 12.0, "largest_shift_A": 0.0, "mean_PBEsol_born_charge_along_a_b_c_e": [1.16, 1.16, 1.14]}, "K": {"mean_bond_A": 2.815, "shortest_bond_A": 2.801, "coordination": 12.0, "largest_shift_A": 0.0, "mean_PBEsol_born_charge_along_a_b_c_e": [1.14, 1.14, 1.15]}, "Ta": {"mean_bond_A": 1.985, "shortest_bond_A": 1.977, "coordination": 6.0, "largest_shift_A": 0.01, "mean_PBEsol_born_charge_along_a_b_c_e": [8.72, 8.72, 8.72]}, "O": {"largest_shift_A": 0.03, "mean_PBEsol_born_charge_along_a_b_c_e": [-3.29, -3.29, -3.29]}}, "framework's_bonds": {"ideal": 48, "lost": 0, "new": 0}, "valence_edge": {"over_the_mean_potential_at_the_oxygen_cores_eV": 122.27, "elements'_shares": {"O": 1.0}}, "conduction_edge": {"over_the_mean_potential_at_the_oxygen_cores_eV": 124.94, "elements'_shares": {"Ta": 0.95}}}, "changes": {"from": "perovskite KTaO₃, stress-free", "1000 over the mean static permittivity": {"r²SCAN+rVV10": -0.8, "PBEsol": -0.5, "LDA": -2.5, "methods_agree_on_the_sign": "yes"}, "the gap, in eV": {"r²SCAN+rVV10": 0.04, "PBEsol": 0.04, "LDA": 0.04, "HSE06": 0.05, "dielectric-dependent hybrid": 0.06, "methods_agree_on_the_sign": "yes"}}, "r²SCAN+rVV10_structure": {"cell_A": [[7.942, 0.0, 0.0], [0.0, 7.942, 0.0], [0.0, 0.0, 7.942]], "fractional_positions": {"Na": "0.0000 0.0000 0.0000; 0.0000 0.0000 0.5000", "K": "0.0000 0.5000 0.0000; 0.0000 0.5000 0.5000; 0.5000 0.0000 0.0000; 0.5000 0.0000 0.5000; 0.5000 0.5000 0.0000; 0.5000 0.5000 0.5000", "Ta": "0.2489 0.2489 0.2500; 0.2489 0.2489 0.7500; 0.2489 0.7511 0.2500; 0.2489 0.7511 0.7500; 0.7511 0.2489 0.2500; 0.7511 0.2489 0.7500; 0.7511 0.7511 0.2500; 0.7511 0.7511 0.7500", "O": "0.2475 0.2475 0.0000; 0.0000 0.2467 0.2500; 0.2467 0.0000 0.2500; 0.2475 0.2475 0.5000; 0.0000 0.2467 0.7500; 0.2467 0.0000 0.7500; 0.2475 0.7525 0.0000; 0.0000 0.7533 0.2500; 0.2488 0.5000 0.2500; 0.2475 0.7525 0.5000; 0.0000 0.7533 0.7500; 0.2488 0.5000 0.7500; 0.7525 0.2475 0.0000; 0.5000 0.2488 0.2500; 0.7533 0.0000 0.2500; 0.7525 0.2475 0.5000; 0.5000 0.2488 0.7500; 0.7533 0.0000 0.7500; 0.7525 0.7525 0.0000; 0.5000 0.7512 0.2500; 0.7512 0.5000 0.2500; 0.7525 0.7525 0.5000; 0.5000 0.7512 0.7500; 0.7512 0.5000 0.7500"}}, "notes_on_the_results": {"doubts": ["In PBEsol and the LDA a vibration that carries a dipole is so soft that the static permittivity along c (the most polarisable axis in PBEsol) is uncertain by more than 20%."]}, "run_times": ["a search with the learned potential PET-MAD, 3 runs (20 to 40 atoms): 94 to 336 s each on 16 vCPUs (AMD EPYC).", "PBEsol relaxation in VASP, 2 runs (40 atoms): 113 to 900 s each on 32 vCPUs (AMD EPYC, Intel Xeon).", "PBEsol forces on displaced atoms in VASP (40 atoms): 1,632 s on 32 vCPUs (AMD EPYC).", "r²SCAN+rVV10 relaxation in VASP (40 atoms): 1,558 s on 32 vCPUs (AMD EPYC).", "PBEsol permittivity and Born charges by perturbation theory in VASP, 2 runs (40 atoms): 1,435 to 2,231 s each on 32 vCPUs (AMD EPYC, Intel Xeon).", "r²SCAN+rVV10 forces on displaced atoms in VASP, 2 runs (40 atoms): 958 to 1,091 s each on 32 vCPUs (AMD EPYC, Intel Xeon).", "r²SCAN+rVV10 forces on a crystal that slides across the grid in VASP, 3 runs (20 to 40 atoms): 260 to 1,061 s each on 16 vCPUs (AMD EPYC).", "r²SCAN+rVV10 relaxation under constant forces in VASP, 3 runs (40 atoms): 1,325 to 1,586 s each on 32 vCPUs (AMD EPYC).", "r²SCAN+rVV10 levels on a fine mesh in VASP (40 atoms): 539 s on 32 vCPUs (Intel Xeon).", "PBEsol relaxation under constant forces in VASP (40 atoms): 314 s on 32 vCPUs (AMD EPYC).", "PBEsol levels on a fine mesh in VASP, 2 runs (40 atoms): 539 to 562 s each on 32 vCPUs (AMD EPYC).", "LDA relaxation in VASP (40 atoms): 569 s on 32 vCPUs (AMD EPYC).", "LDA forces on displaced atoms in VASP (40 atoms): 693 s on 32 vCPUs (AMD EPYC).", "LDA permittivity and Born charges by perturbation theory in VASP (40 atoms): 1,004 s on 32 vCPUs (AMD EPYC).", "LDA relaxation under constant forces in VASP (40 atoms): 349 s on 32 vCPUs (AMD EPYC).", "LDA levels on a fine mesh in VASP (40 atoms): 354 s on 32 vCPUs (Intel Xeon).", "HSE06 single point in VASP, 3 runs (20 to 40 atoms): 420 to 2,926 s each on 32 vCPUs (AMD EPYC).", "dielectric-dependent hybrid single point in VASP (40 atoms): 961 s on 32 vCPUs (AMD EPYC).", "PBEsol relaxation in VASP, 5 runs (20 atoms): 74 to 516 s each on 16 vCPUs (AMD EPYC, Intel Xeon).", "PBEsol forces on displaced atoms in VASP, 3 runs (20 atoms): 404 to 520 s each on 16 vCPUs (AMD EPYC, Intel Xeon).", "r²SCAN+rVV10 relaxation in VASP, 2 runs (20 atoms): 527 to 1,005 s each on 16 vCPUs (AMD EPYC, Intel Xeon).", "PBEsol permittivity and Born charges by perturbation theory in VASP, 2 runs (20 atoms): 509 to 524 s each on 16 vCPUs (AMD EPYC).", "r²SCAN+rVV10 forces on displaced atoms in VASP, 5 runs (20 atoms): 503 to 849 s each on 16 vCPUs (AMD EPYC, Intel Xeon).", "LDA relaxation in VASP, 2 runs (20 atoms): 160 to 279 s each on 16 vCPUs (AMD EPYC).", "LDA forces on displaced atoms in VASP, 3 runs (20 atoms): 144 to 421 s each on 16 vCPUs (AMD EPYC).", "PBEsol levels on a fine mesh in VASP, 2 runs (20 atoms): 158 to 189 s each on 16 vCPUs (AMD EPYC)."]}